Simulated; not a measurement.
{"formula": "Ni8Si2P", "space_group": "C2/m", "property": "relaxed structure and formation energy", "method": {"name": "r²SCAN", "program": "dft", "known_error": "On alloys and other crystals with few anions or none in our tests, it missed measured formation enthalpies by 0.05 eV per atom and volumes by 1.5% on average. Its competing phases and elements may have used any of our builds. Put on one zero, their energies agreed within 0.13 meV per atom in nine of ten, but about one magnetic run in fifty ended in another state."}, "notes": ["A learned potential took the relaxation's first steps, and DFT finished it. No distortion of lower symmetry was looked for, except any that an order of spins or orbitals brings, so the crystal may be unstable against one.", "The hull is built from a list of measured and predicted phases of these elements, in the same method. Most of those were relaxed by a learned potential and then loosely by DFT, which in a few left the potential's cell as it was.", "In our tests the cohesive energies of 22 transition metals missed by 0.4 eV per atom on average, and a compound carries its elements' errors in proportion.", "The states at the Fermi level are averaged over about 0.1 eV.", "A label such as Ni1 counts that element's sites, in the structure's order.", "The formation energy is relative to ferromagnetic fcc Ni, diamond Si and black P (measured enthalpies usually start from red P or else from white P, which lies higher).", "Our list of phases has no other structure of this formula, so none was compared."], "structure": {"cell": {"a": 13.155, "b": 3.771, "c": 5.087, "beta": 109.39}, "sites": [["Ni", "4i", 0.1041, 0, 0.4307], ["Ni", "4i", 0.1572, 0, 0.948], ["Ni", "4i", 0.2986, 0, 0.7221], ["Ni", "4i", 0.4808, 0, 0.2289], ["Si", "4i", 0.32, 0, 0.304], ["P", "2a", 0, 0, 0]], "relaxed_in": "r²SCAN", "before_relaxation": {"source": "a calculated one from the Alexandria database", "space_group": "C2/m", "cell": {"a": 13.281, "b": 3.799, "c": 5.156, "beta": 109.2}, "sites": [["Ni", "4i", 0.1012, 0, 0.4347], ["Ni", "4i", 0.1581, 0, 0.9504], ["Ni", "4i", 0.2986, 0, 0.7189], ["Ni", "4i", 0.4793, 0, 0.2263], ["Si", "4i", 0.3194, 0, 0.3034], ["P", "2a", 0, 0, 0]]}}, "values": {"formation_energy_eV_per_atom": -0.435, "energy_above_hull_meV_per_atom": 40, "cohesive_energy_eV_per_atom": 4.98, "band_gap_eV": 0.0, "states_at_fermi_level_per_eV_per_atom": 0.37, "unenhanced_sommerfeld_coefficient_mJ_per_K2_per_mol_of_atoms": 0.87, "density_g_per_cm3": 7.77, "volume_Å3_per_atom": 10.82, "magnetic_order": "none", "dimensions_of_bonding": 3, "is_polar": false, "nearest_neighbours_Å": {"Ni–P": 2.16, "Ni–Si": 2.24}, "neighbours": {"Ni1": "1 P at 2.16 Å, 2 Si at 2.34 Å and 7 Ni at 2.48 to 2.77 Å", "Ni2": "1 P at 2.17 Å, 3 Si (1 at 2.30 and 2 at 2.35 Å) and 7 Ni at 2.46 to 2.77 Å", "Ni3": "3 Si (1 at 2.24 and 2 at 2.42 Å) and 10 Ni at 2.46 to 2.89 Å [1 more Si at 2.88 Å]", "Ni4": "1 Si at 2.27 Å, 2 P at 2.27 Å and 8 Ni at 2.48 to 2.88 Å", "Si": "9 Ni at 2.24 to 2.42 Å", "P": "8 Ni (2 at 2.16, 2 at 2.17 and 4 at 2.27 Å) [PNi₈ cube]"}, "shortest_distances_of_other_pairs_Å": {"Si–Si": 3.57}, "lowest_mixture_of_other_formulas": [{"formula": "Ni5SiP", "space_group": "P4/mmm", "share_of_atoms": 0.636, "formation_energy_eV_per_atom": -0.497, "structure_is_from": "Alexandria"}, {"formula": "Ni3Si", "space_group": "Pm-3m", "share_of_atoms": 0.364, "formation_energy_eV_per_atom": -0.437, "structure_is_from": "the Materials Project"}], "energy_above_that_mixture_meV_per_atom": 40}, "notes_on_the_results": {"notes": ["No lower state came from starting with parallel spins."]}, "run_times": {"relaxation_and_ground_state": ["The learned potential PET-OMat, first guess at the structure, which DFT may not use (11 atoms): 11 s on 4 vCPUs (AMD EPYC).", "r²SCAN single point, 4 runs (11 atoms): from 6 s (315 k-points, spin-polarised, light settings) to 13 s (800 k-points) on 16 vCPUs (AMD EPYC), summing to 38 s.", "r²SCAN single point (11 atoms, 315 k-points, light settings): 16 s on 4 vCPUs (Intel Xeon Platinum 8488C).", "r²SCAN relaxation, 2 runs (11 atoms): 38 s (800 k-points, 4 steps) and 42 s (320 k-points, 6 steps) on 4 vCPUs (Intel Xeon).", "r²SCAN single point with band energies (11 atoms, 384 k-points, bands at 524 k-points): 23 s on 16 vCPUs (AMD EPYC).", "Together these used 23 vCPU-minutes."]}}